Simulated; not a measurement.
{"material": "amorphous SiO₂/largely crystalline HfO₂ with an oxide layer of 50% Dy and 50% P", "family": "dipole layers between amorphous silica and largely crystalline hafnia", "design": {"dopant": "Dy", "codopant": "P", "share": 50}, "added_cations_1e14_per_cm2": {"Dy": 3.63, "P": 3.63}, "method": "Learned potentials made this structure. NEP89 quenched the two films, and PET-MAD relaxed them, and then, with every mass set to 25 u, melted the middle of the stack at 5000 K, held it at 3200 K for 4.5 ps, cooled it to 1400 K in 9 ps and then to 100 K, and relaxed it. r²SCAN in our DFT code at 500 eV (PAW, Γ point, dipole correction) then relaxed it for up to 12 steps, towards 0.12 eV/Å. Atoms tagged 0 stayed where the potentials put them, and those tagged 2 moved as one body. The undoped stacks' and crystalline oxides' values were calculated beforehand in our DFT code, with the same PAW files. A threshold shift is the vacuum step of a blank, which is the same stack with a layer of HfO₂, less this stack's. The learned potential is poor for open 4f shells, so it melted Y in place of Dy, and only the DFT relaxation tells the two apart. There Dy is trivalent, with its 4f electrons held in the core, so their levels are left out of the gap. In trials with P alone, no chain of bonds joined the silica to the hafnia in 3 of 16 cells. The shift of such a cell is that of two separate faces with the oxide between them, and not of a bonded gate stack.", "check_against_measurements": "This method missed its check: for six elements, differences between mean shifts were 0.32 V off, where 0.25 was allowed and predicting no change gives 0.44. That supports a large change's direction, and not its size. The other quantities are unchecked. Measured with Dy alone, in other stacks: about −0.25 V from a 1 nm cap, of which an unknown share reached the interface (Van Elshocht et al., Journal of Vacuum Science and Technology B 27, 209, 2009). No measured shift was compared for P.", "limits": "There is no silicon channel, gate metal or fixed charge, and the layer was put at the interface by hand. The potentials have no explicit long-range electrostatics. PET-MAD's energies favour large dipoles more than r²SCAN's do, so it probably exaggerates differences between layers. The slab's free faces can set its gap. The melt's height is fixed by an assumed volume for each oxide, which the added thickness mostly repeats.", "note": "This is one small glass. Its step scatters from glass to glass by 0.6 to 1.2 V, depending on the layer, so only the mean of many is a prediction. A state's shares are as our DFT code divides it among the atoms, and another division would give other shares.", "caution": "Some of these results are doubtful; see the notes after them.", "zero_of_the_shifts": "The blank only adds HfO₂ to HfO₂, which should shift nothing, yet its vacuum step lies 0.26 ± 0.05 V from that of the stack with no layer, for an unknown cause. So the zero of these shifts is unsure by about that much, and those from the blank were mostly more negative than the measured ones. This layer's mean shift is negative from the blank and positive from the stack with no layer, so the calculation doesn't show which way it moves a threshold.", "threshold_shift_of_all_cells_V": {"mean": -0.204, "standard_error": 0.08, "cells": 128, "mean_from_the_stack_with_no_layer": 0.061}, "r2SCAN": {"vacuum_step_hafnia_less_silica_eV": -0.868, "slab_gap_eV": 3.959, "highest_filled_state_shares": {"O": 0.95, "Si": 0.0, "Hf": 0.02, "P": 0.0, "Dy": 0.03}, "lowest_empty_state_shares": {"O": 0.42, "Si": 0.0, "Hf": 0.57, "P": 0.01, "Dy": 0.01}, "threshold_shift_V": -0.107, "largest_force_left_eV_per_angstrom": 0.114, "dopants": {"Dy": {"effective_coordination_number": 4.21, "oxygen_bond_angstrom": 2.184, "share_of_its_oxygens_on_Si": 0.12, "share_of_its_oxygens_on_Hf": 0.47}, "P": {"effective_coordination_number": 3.94, "oxygen_bond_angstrom": 1.541, "share_of_its_oxygens_on_Si": 0.0, "share_of_its_oxygens_on_Hf": 0.62}}, "Si_O_Si_bridges": 47, "oxygens_on_one_Si": 2, "O_O_bonds": 0}, "structure_from_the_learned_potentials": {"cell_angstrom": [10.5, 10.5, 30.0], "elements": "O O O O O O Si O Si Si Si O O O O O Si Si Si O O O O O O Si Si Si O O O Si O O O O Si O O O O Si O O O O Si Si O O Si Si O O Si O O O O O Si Si Si Si O O O Si O O O Si O O Hf O O Hf O Hf O O O Hf O Hf O O O O Hf O Hf Hf Hf Hf O O O O O O Hf O O O Hf O Hf O O O O Hf O O Hf Hf O O O Hf O O Hf O Hf O O O Hf Hf O O O Hf Hf O O O O Hf O O O O P O O O O O P O Dy P P O Dy Dy Dy O O O O O O O", "tags": "101110011011010001010010011000100001011110010000100011110011111001010101211122122221221112212111211211222111121122221212211221122111221221112221111111111111111111111111", "positions_angstrom": [[7.916, 2.617, 9.916], [5.072, 6.774, 6.551], [5.88, 5.579, 9.679], [7.942, 4.286, 11.826], [0.696, 8.264, 12.122], [7.881, 7.636, 6.214], [1.552, 8.604, 6.557], [5.58, 8.192, 10.636], [4.3, 5.144, 9.794], [4.148, 9.952, 6.389], [7.858, 10.483, 11.666], [4.36, 5.078, 13.439], [2.979, 3.093, 6.459], [3.452, 1.983, 12.626], [3.766, 5.393, 8.281], [9.77, 1.144, 8.646], [4.413, 2.364, 6.69], [5.229, 8.833, 12.1], [8.202, 1.289, 9.05], [3.83, 3.685, 10.361], [1.189, 4.68, 8.04], [5.832, 3.13, 6.382], [1.484, 0.239, 12.346], [2.469, 7.542, 7.421], [9.342, 5.638, 5.493], [0.891, 6.711, 11.698], [2.97, 0.446, 13.049], [9.357, 4.074, 5.94], [6.7, 7.83, 8.406], [0.802, 9.751, 7.42], [1.067, 6.51, 10.08], [0.252, 5.694, 8.901], [4.373, 0.968, 5.842], [9.897, 6.681, 7.901], [2.63, 5.498, 5.958], [7.878, 6.766, 10.668], [3.447, 0.871, 8.843], [7.892, 1.512, 12.322], [0.662, 9.86, 10.002], [5.786, 2.644, 11.54], [9.929, 6.062, 12.148], [7.42, 2.819, 6.662], [1.883, 1.278, 8.66], [1.037, 7.4, 14.949], [0.444, 3.66, 5.852], [4.423, 2.023, 8.278], [1.805, 4.212, 6.584], [0.62, 0.262, 8.66], [6.711, 9.579, 12.409], [3.784, 10.035, 7.982], [9.432, 7.019, 6.361], [6.34, 7.835, 6.828], [4.09, 9.939, 12.369], [9.63, 4.914, 9.812], [6.493, 7.095, 9.847], [2.091, 6.227, 12.649], [8.34, 2.939, 5.254], [7.462, 1.465, 7.595], [4.636, 7.566, 12.943], [3.884, 0.997, 10.383], [4.222, 2.362, 11.242], [8.799, 5.471, 11.09], [3.738, 6.224, 12.536], [3.541, 6.37, 7.006], [8.438, 3.956, 7.338], [7.65, 0.093, 10.03], [2.795, 9.296, 5.684], [7.373, 2.816, 11.427], [5.598, 9.187, 6.264], [9.352, 9.929, 11.879], [0.24, 7.899, 5.817], [0.446, 9.772, 11.598], [7.789, 3.094, 22.728], [9.012, 6.456, 18.829], [2.546, 6.605, 20.572], [6.039, 2.83, 19.628], [7.788, 10.095, 22.728], [3.95, 1.34, 23.225], [3.45, 10.022, 19.016], [1.285, 6.589, 24.32], [7.832, 1.342, 24.685], [10.317, 6.591, 22.926], [10.316, 3.091, 22.928], [7.85, 3.279, 20.577], [2.579, 4.84, 24.696], [1.285, 3.089, 24.321], [1.229, 8.345, 20.008], [5.972, 10.452, 19.604], [9.372, 9.939, 14.605], [7.832, 4.841, 24.683], [6.539, 3.088, 24.315], [3.727, 8.38, 21.056], [9.202, 4.84, 23.213], [10.48, 4.705, 18.361], [5.045, 4.888, 19.363], [7.679, 9.851, 20.601], [0.139, 1.34, 24.741], [1.324, 3.113, 17.811], [8.284, 5.832, 15.039], [5.393, 1.339, 24.746], [3.719, 1.174, 21.056], [8.487, 1.296, 20.798], [1.285, 10.088, 24.321], [0.138, 4.841, 24.742], [2.539, 6.593, 22.739], [9.405, 3.196, 19.249], [9.882, 1.167, 18.829], [9.041, 4.873, 21.16], [4.576, 1.407, 19.369], [10.315, 10.089, 22.93], [0.64, 10.282, 17.744], [8.96, 1.452, 17.157], [5.063, 10.089, 22.933], [6.539, 6.588, 24.314], [2.58, 1.343, 24.697], [5.392, 8.338, 24.746], [4.914, 8.548, 19.252], [9.202, 1.34, 23.213], [0.881, 0.889, 20.22], [2.537, 3.094, 22.738], [7.79, 6.593, 22.728], [8.041, 6.601, 20.664], [3.843, 5.086, 21.043], [2.58, 8.342, 24.695], [3.952, 8.339, 23.223], [8.999, 8.335, 21.149], [10.422, 8.536, 18.329], [5.392, 4.839, 24.746], [7.831, 8.341, 24.683], [8.974, 9.822, 19.068], [2.198, 10.081, 20.655], [7.772, 6.541, 17.086], [0.138, 8.338, 24.743], [5.063, 3.089, 22.933], [3.361, 3.763, 16.348], [6.539, 10.088, 24.315], [9.203, 8.339, 23.213], [8.7, 4.592, 16.986], [6.527, 8.044, 20.442], [6.031, 5.532, 17.667], [5.064, 6.588, 22.931], [3.95, 4.839, 23.224], [2.537, 10.096, 22.739], [1.147, 5.531, 19.656], [3.162, 6.485, 15.916], [4.002, 6.717, 19.075], [2.836, 3.019, 17.535], [3.624, 3.434, 18.831], [6.589, 10.098, 15.93], [6.71, 8.334, 17.88], [3.305, 1.529, 17.513], [6.779, 3.868, 15.447], [1.718, 6.817, 16.181], [9.113, 3.282, 14.794], [9.524, 7.926, 14.473], [8.252, 4.302, 15.472], [6.072, 8.811, 16.504], [2.851, 0.192, 14.623], [4.867, 5.171, 15.499], [2.596, 10.047, 16.641], [8.29, 1.054, 15.257], [1.69, 7.973, 17.256], [9.28, 7.885, 16.709], [6.373, 7.549, 15.646], [3.787, 6.172, 10.906], [6.671, 5.108, 20.454], [4.598, 8.946, 16.987], [0.876, 5.672, 16.783]]}, "structure_after_r2SCAN": {"cell_angstrom": [10.5, 10.5, 30.0], "elements": "O O O O O O Si O Si Si Si O O O O O Si Si Si O O O O O O Si Si Si O O O Si O O O O Si O O O O Si O O O O Si Si O O Si Si O O Si O O O O O Si Si Si Si O O O Si O O O Si O O Hf O O Hf O Hf O O O Hf O Hf O O O O Hf O Hf Hf Hf Hf O O O O O O Hf O O O Hf O Hf O O O O Hf O O Hf Hf O O O Hf O O Hf O Hf O O O Hf Hf O O O Hf Hf O O O O Hf O O O O P O O O O O P O Dy P P O Dy Dy Dy O O O O O O O", "tags": "101110011011010001010010011000100001011110010000100011110011111001010101211122122221221112212111211211222111121122221212211221122111221221112221111111111111111111111111", "positions_angstrom": [[7.931, 2.628, 9.898], [5.072, 6.774, 6.551], [5.907, 5.593, 9.677], [7.948, 4.3, 11.808], [0.733, 8.256, 12.076], [7.881, 7.636, 6.214], [1.552, 8.604, 6.557], [5.646, 8.214, 10.644], [4.323, 5.182, 9.784], [4.148, 9.952, 6.389], [7.906, 10.492, 11.671], [4.473, 5.06, 13.235], [2.979, 3.093, 6.459], [3.462, 2.025, 12.59], [3.766, 5.393, 8.281], [9.77, 1.144, 8.646], [4.413, 2.364, 6.69], [5.284, 8.855, 12.101], [8.202, 1.289, 9.05], [3.871, 3.729, 10.36], [1.189, 4.68, 8.04], [5.832, 3.13, 6.382], [1.541, 0.236, 12.266], [2.469, 7.542, 7.421], [9.342, 5.638, 5.493], [0.916, 6.694, 11.689], [3.013, 0.478, 12.979], [9.357, 4.074, 5.94], [6.7, 7.83, 8.406], [0.802, 9.751, 7.42], [1.077, 6.502, 10.065], [0.252, 5.694, 8.901], [4.373, 0.968, 5.842], [9.897, 6.681, 7.901], [2.63, 5.498, 5.958], [7.916, 6.775, 10.661], [3.447, 0.871, 8.843], [7.952, 1.531, 12.302], [0.694, 9.827, 9.964], [5.819, 2.617, 11.521], [9.96, 6.046, 12.128], [7.42, 2.819, 6.662], [1.883, 1.278, 8.66], [0.969, 7.497, 14.729], [0.444, 3.66, 5.852], [4.423, 2.023, 8.278], [1.805, 4.212, 6.584], [0.62, 0.262, 8.66], [6.773, 9.581, 12.422], [3.784, 10.035, 7.982], [9.432, 7.019, 6.361], [6.34, 7.835, 6.828], [4.166, 9.984, 12.329], [9.633, 4.903, 9.796], [6.528, 7.104, 9.853], [2.134, 6.195, 12.607], [8.34, 2.939, 5.254], [7.462, 1.465, 7.595], [4.649, 7.594, 12.925], [3.897, 1.023, 10.372], [4.247, 2.395, 11.222], [8.824, 5.47, 11.083], [3.774, 6.254, 12.462], [3.541, 6.37, 7.006], [8.438, 3.956, 7.338], [7.655, 0.104, 10.039], [2.795, 9.296, 5.684], [7.4, 2.826, 11.412], [5.598, 9.187, 6.264], [9.394, 9.908, 11.82], [0.24, 7.899, 5.817], [0.49, 9.758, 11.557], [7.897, 3.266, 22.48], [9.123, 6.618, 18.597], [2.646, 6.782, 20.325], [6.121, 3.002, 19.402], [7.896, 10.267, 22.481], [4.058, 1.512, 22.978], [3.58, 10.148, 18.784], [1.393, 6.761, 24.073], [7.941, 1.514, 24.438], [10.425, 6.763, 22.679], [10.424, 3.263, 22.681], [7.947, 3.446, 20.333], [2.688, 5.012, 24.449], [1.393, 3.261, 24.073], [1.361, 8.496, 19.798], [6.088, 10.626, 19.384], [9.343, 10.143, 14.447], [7.94, 5.014, 24.436], [6.648, 3.261, 24.067], [3.85, 8.546, 20.829], [9.31, 5.012, 22.965], [10.539, 4.866, 18.141], [5.126, 5.063, 19.106], [7.807, 10.04, 20.356], [0.247, 1.512, 24.493], [1.371, 3.211, 17.666], [8.087, 5.945, 14.853], [5.501, 1.511, 24.499], [3.848, 1.341, 20.8], [8.601, 1.469, 20.584], [1.394, 10.261, 24.073], [0.246, 5.013, 24.495], [2.647, 6.765, 22.492], [9.476, 3.351, 19.021], [10.059, 1.337, 18.595], [9.137, 5.044, 20.918], [4.693, 1.565, 19.117], [10.423, 10.261, 22.682], [0.799, 10.374, 17.58], [9.277, 1.694, 16.884], [5.171, 10.262, 22.686], [6.647, 6.76, 24.066], [2.688, 1.515, 24.45], [5.5, 8.51, 24.498], [5.056, 8.705, 19.057], [9.311, 1.512, 22.966], [1.031, 1.073, 20.005], [2.646, 3.266, 22.49], [7.898, 6.766, 22.48], [8.156, 6.78, 20.432], [3.962, 5.252, 20.779], [2.688, 8.514, 24.447], [4.06, 8.511, 22.976], [9.134, 8.512, 20.886], [10.506, 8.656, 18.14], [5.5, 5.011, 24.498], [7.94, 8.513, 24.435], [9.091, 10.017, 18.815], [2.323, 10.243, 20.419], [7.817, 6.732, 16.866], [0.246, 8.51, 24.495], [5.171, 3.262, 22.686], [3.291, 3.783, 16.044], [6.648, 10.26, 24.068], [9.311, 8.512, 22.965], [8.712, 4.766, 16.782], [6.646, 8.226, 20.257], [6.018, 5.746, 17.318], [5.172, 6.761, 22.684], [4.058, 5.011, 22.977], [2.646, 10.268, 22.491], [1.251, 5.718, 19.384], [3.157, 6.546, 15.58], [4.103, 6.9, 18.839], [2.86, 3.108, 17.312], [3.736, 3.614, 18.511], [6.713, 10.55, 16.034], [6.868, 8.524, 17.731], [3.342, 1.633, 17.33], [6.808, 3.818, 15.321], [1.721, 6.895, 15.904], [9.148, 3.524, 14.554], [9.429, 8.136, 14.316], [8.223, 4.429, 15.298], [6.304, 9.147, 16.377], [2.901, 0.239, 14.54], [4.852, 5.114, 15.327], [2.726, 10.076, 16.531], [8.368, 1.337, 15.086], [1.745, 8.019, 17.02], [9.396, 8.014, 16.514], [6.797, 8.069, 15.385], [3.796, 6.27, 10.829], [6.806, 5.302, 20.083], [4.796, 9.093, 16.753], [0.92, 5.726, 16.517]]}, "notes_on_the_results": {"known_limit": "Where our DFT code holds a lanthanide's 4f shell in the core, it uses pslibrary's PAW files with an added f projector. That projector was set by agreement with VASP, so a repeat in VASP isn't wholly independent. "}, "run_times": ["melt and quench of 2 cells with the learned potential PET-MAD, 64 runs (168 atoms): 2,572 to 6,268 s each on 4 vCPUs (AMD EPYC, Intel Xeon).", "r²SCAN relaxation in our DFT code, 128 runs (168 atoms): 143 to 1,090 s each on 16 vCPUs (AMD EPYC, Intel Xeon).", "HSE06 single point in our DFT code, 4 runs (168 atoms): 658 to 1,428 s each on 16 vCPUs (AMD EPYC, Intel Xeon)."]}